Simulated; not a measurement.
{"formula": "CoSO4·4H2O", "space_group": "P2_1/c", "property": "a calculation that gave no result", "of": {"calculation": "magnetocrystalline anisotropy", "settings": {"functional": "r2SCAN", "self-consistent": false}}, "method": {"name": "magnetocrystalline anisotropy, for the crystal as relaxed in r²SCAN+U+rVV10 (U = 2.3 eV on Co)", "program": "dft"}, "notes": ["The remaining notes are on the crystal's structure and ground state.", "In our tests on oxides, the gap in r²SCAN with a U missed measured ones by 0.5 eV on average, and was about as often too wide as too narrow.", "r²SCAN+U+rVV10 can choose the wrong magnetic order, or give one to a crystal that really has none."], "caution": "The crystal's structure or ground state is in some doubt; see the notes after the results.", "structure": {"cell": {"a": 5.795, "b": 13.427, "c": 9.841, "beta": 127.33}, "sites": [["Co", "4e", 0.1499, 0.1017, 0.2212], ["H", "4e", 0.0222, 0.7364, 0.7097], ["H", "4e", 0.0997, 0.0875, 0.4735], ["H", "4e", 0.1321, 0.5149, 0.173], ["H", "4e", 0.1385, 0.1939, 0.7184], ["H", "4e", 0.363, 0.0851, 0.0458], ["H", "4e", 0.3409, 0.6843, 0.0419], ["H", "4e", 0.3621, 0.5966, 0.9423], ["H", "4e", 0.4897, 0.1813, 0.16], ["S", "4e", 0.3701, 0.6102, 0.6768], ["O", "4e", 0.0214, 0.5761, 0.1497], ["O", "4e", 0.0298, 0.2488, 0.2151], ["O", "4e", 0.2358, 0.5532, 0.7426], ["O", "4e", 0.2634, 0.5704, 0.5072], ["O", "4e", 0.3016, 0.7163, 0.6687], ["O", "4e", 0.3151, 0.1412, 0.0867], ["O", "4e", 0.3087, 0.0961, 0.7041], ["O", "4e", 0.4376, 0.6216, 0.056]], "relaxed_in": "r²SCAN+U+rVV10 (U = 2.3 eV on Co)", "starting_structure": "a measured one, of the deuterated compound, from the Crystallography Open Database"}, "ground_state": {"method": "r²SCAN+U+rVV10", "program": "dft", "energy_above_hull_meV_per_atom": 0, "magnetic_order": "antiferromagnetic", "kind_of_order_is_decided_in_this_method": false}, "notes_on_the_results": {"notes": ["The anisotropy is not settled, since the spins' response to spin–orbit coupling comes out unstable. An unstable response may be the method's fault, or the calculated collinear order may be no minimum.", "The remaining notes are on the crystal's structure and ground state.", "The magnetic order is undecided, since the lowest states are too close to rank with confidence."]}, "run_times": {"this_calculation": ["r²SCAN single point with force-theorem magnetic anisotropy, stopped by an error, 3 runs (72 atoms, 16 k-points, spin-polarised): 4.4 to 6.9 min each on 16 vCPUs, summing to 17 min."]}}